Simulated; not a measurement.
{"series": "Loss of vinyl from M(vinyl)4 as a radical, in the gas", "what_changes": "the central atom, M", "about": "These values are gathered from the members' own records, and the series may have further members that aren't given here. A pair of members is compared in the methods that have both. The methods disagree on it if two put it in opposite orders, each by more than any stated margin, and it's otherwise too close to tell if one is within that margin. Signs are counted likewise. A percentage is null where the mean size is within the margin. Agreement between methods doesn't show that they're right.", "quantities": [{"quantity": "the reaction's enthalpy at 298 K, in kJ/mol", "methods_and_checks": [{"for": ["Ti(vinyl)4", "Zr(vinyl)4", "Hf(vinyl)4", "V(vinyl)4"], "about": "Single points, in Gaussian bases, on PBE0-D3(BJ) structures, with shared vibrational and spin–orbit terms. CCSD(T) is in a triple-zeta basis, with MP2's correction to quadruple zeta. A member may never have been made. The check that follows covers only the members that are marked as within it. On 30 measured transition metals' bond enthalpies (nearly all to F, Cl or methyl, and none of them to Zr or Hf), ωB97M-V is off by a mean of 18 kJ/mol (4.8%), and passes the marks that were set beforehand."}, {"for": ["Si(vinyl)4", "Ge(vinyl)4", "Sn(vinyl)4"], "about": "Single points, in Gaussian bases, on PBE0-D3(BJ) structures, with shared vibrational and spin–orbit terms. CCSD(T) is in a triple-zeta basis, with MP2's correction to quadruple zeta. A member may never have been made. The check that follows covers only the members that are marked as within it. On 36 measured main-group bond enthalpies (nearly all to H, halogens or alkyls, and none of them to Ga or In), ωB97M-V is off by a mean of 10 kJ/mol (3.1%), and passes the marks that were set beforehand."}], "members": [{"member": "Ti(vinyl)4", "ωB97M-V": 243.1, "PBE0-D3(BJ)": 243.6, "r²SCAN-D4": 244.5, "ωB97M(2)": 250.0, "CCSD(T)": 257.3}, {"member": "Zr(vinyl)4", "ωB97M-V": 312.2, "PBE0-D3(BJ)": 297.3, "r²SCAN-D4": 288.7, "ωB97M(2)": 312.1, "CCSD(T)": 311.5}, {"member": "Hf(vinyl)4", "ωB97M-V": 352.9, "PBE0-D3(BJ)": 335.8, "r²SCAN-D4": 325.4, "ωB97M(2)": 351.0, "CCSD(T)": 347.8}, {"member": "V(vinyl)4", "ωB97M-V": 201.5, "PBE0-D3(BJ)": 207.9, "r²SCAN-D4": 212.9, "ωB97M(2)": 217.3, "CCSD(T)": 217.1}, {"member": "Si(vinyl)4", "ωB97M-V": 406.6, "PBE0-D3(BJ)": 376.4, "r²SCAN-D4": 351.2, "ωB97M(2)": 410.6, "CCSD(T)": 402.0}, {"member": "Ge(vinyl)4", "ωB97M-V": 358.1, "PBE0-D3(BJ)": 339.9, "r²SCAN-D4": 316.7, "ωB97M(2)": 366.2, "CCSD(T)": 360.3}, {"member": "Sn(vinyl)4", "ωB97M-V": 319.6, "PBE0-D3(BJ)": 306.3, "r²SCAN-D4": 285.1, "ωB97M(2)": 325.4, "CCSD(T)": 321.4}], "agreement": {"margin": 4.0, "all methods": {"on_each_member's_sign": {"agree": 7, "disagree": 0}, "on_each_pair's_order": {"agree": 19, "disagree": 1, "too_close_to_tell": 1}}, "PBE0-D3(BJ) against ωB97M-V": {"on_each_member's_sign": {"agree": 7, "disagree": 0}, "on_each_pair's_order": {"agree": 21, "disagree": 0}, "mean_difference": -12.4, "mean_absolute_difference_as_percent_of_the_mean_size": 4.6, "mean_absolute_difference_in_changes_between_members_as_percent_of_their_mean_size": 17.0}, "r²SCAN-D4 against ωB97M-V": {"on_each_member's_sign": {"agree": 7, "disagree": 0}, "on_each_pair's_order": {"agree": 19, "disagree": 1, "too_close_to_tell": 1}, "mean_difference": -24.2, "mean_absolute_difference_as_percent_of_the_mean_size": 8.9, "mean_absolute_difference_in_changes_between_members_as_percent_of_their_mean_size": 33.5}, "ωB97M(2) against ωB97M-V": {"on_each_member's_sign": {"agree": 7, "disagree": 0}, "on_each_pair's_order": {"agree": 21, "disagree": 0}, "mean_difference": 5.51, "mean_absolute_difference_as_percent_of_the_mean_size": 1.9, "mean_absolute_difference_in_changes_between_members_as_percent_of_their_mean_size": 8.2}, "CCSD(T) against ωB97M-V": {"on_each_member's_sign": {"agree": 7, "disagree": 0}, "on_each_pair's_order": {"agree": 21, "disagree": 0}, "mean_difference": 3.34, "mean_absolute_difference_as_percent_of_the_mean_size": 2.0, "mean_absolute_difference_in_changes_between_members_as_percent_of_their_mean_size": 11.6}}}, {"quantity": "the length of the bond that breaks, in Å", "methods_and_checks": ["Relaxed in PBE0-D3(BJ), in the DFT code. On 33 measured gas-phase bond lengths, PBE0-D3(BJ) is off by a mean of 0.009 Å (0.5%), and passes the marks that were set beforehand."], "members": [{"member": "Ti(vinyl)4", "PBE0-D3(BJ)": 2.07}, {"member": "Zr(vinyl)4", "PBE0-D3(BJ)": 2.192}, {"member": "Hf(vinyl)4", "PBE0-D3(BJ)": 2.177}, {"member": "V(vinyl)4", "PBE0-D3(BJ)": 1.998}, {"member": "Si(vinyl)4", "PBE0-D3(BJ)": 1.867}, {"member": "Ge(vinyl)4", "PBE0-D3(BJ)": 1.94}, {"member": "Sn(vinyl)4", "PBE0-D3(BJ)": 2.133}]}]}